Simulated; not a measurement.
{"formula": "Mg2AlVO6", "space_group": "R3", "property": "Raman spectrum", "method": {"name": "harmonic modes at Γ, from force constants, Born charges and Raman tensors by perturbation theory in r²SCAN, with Placzek's formula for a powder's areas at 532 nm and 300 K, off resonance", "program": "The DFT code, with our own scripts for the modes, their symmetries and their areas", "known_error": "In our tests on 40 insulators, half of 110 measured Raman lines were met within 1.4%, and nine in ten within 7%; the line of largest area was the one that is measured strongest in 8 of 10 crystals (whose spectra we took from memory), and no efficiency was set against a measured one."}, "notes": ["Strongest means of largest area. Widths aren't calculated, and a narrow line may stand taller.", "Only a few kinds of bond are examined in naming a mode's motion, so it may also stretch others.", "Stability away from Γ wasn't calculated.", "The remaining notes are on the crystal's structure and ground state.", "In our tests on thirteen oxides of pentavalent V, the gap in r²SCAN was from 13% narrower than the measured one to 30% wider, and more often wider."], "caution": "Some of these results are doubtful; see the notes after them.", "values": {"lines_allowed_by_symmetry": 18, "strongest_line_cm-1": 803, "strongest_line_percent_of_area": 20, "strongest_line_efficiency_1e-9_per_cm_per_sr": 920, "total_efficiency_1e-9_per_cm_per_sr": 4600, "lines": [{"frequency_cm-1": 245, "symmetry": "E", "area_percent_of_strongest": 43, "kinetic_energy_and_motion": "O 75%"}, {"frequency_cm-1": 252, "symmetry": "A", "area_percent_of_strongest": 20, "kinetic_energy_and_motion": "Mg 71%"}, {"frequency_cm-1": 267, "symmetry": "A", "area_percent_of_strongest": 55, "kinetic_energy_and_motion": "O 52%, Al 26%; stretches Al–O"}, {"frequency_cm-1": 281, "symmetry": "E", "area_percent_of_strongest": 73, "kinetic_energy_and_motion": "O 49%, V 32%"}, {"frequency_cm-1": 327, "symmetry": "A", "area_percent_of_strongest": 14, "kinetic_energy_and_motion": "Mg 61%, Al 26%"}, {"frequency_cm-1": 337, "symmetry": "E", "area_percent_of_strongest": 5, "kinetic_energy_and_motion": "O 49%, Mg 47%"}, {"frequency_cm-1": 347, "symmetry": "E", "area_percent_of_strongest": 27, "kinetic_energy_and_motion": "O 45%, Mg 30%, Al 22%"}, {"frequency_cm-1": 392, "symmetry": "E", "area_percent_of_strongest": 20, "kinetic_energy_and_motion": "O 37%, Mg 35%, Al 21%"}, {"frequency_cm-1": 403, "symmetry": "A", "area_percent_of_strongest": 11, "kinetic_energy_and_motion": "O 93%"}, {"frequency_cm-1": 446, "symmetry": "E", "area_percent_of_strongest": 20, "kinetic_energy_and_motion": "O 60%, Mg 33%"}, {"frequency_cm-1": 462, "symmetry": "A", "area_percent_of_strongest": 21, "kinetic_energy_and_motion": "V 39%, Mg 23%, Al 19%"}, {"frequency_cm-1": 470, "symmetry": "A", "area_percent_of_strongest": 25, "kinetic_energy_and_motion": "O 87%"}, {"frequency_cm-1": 513, "symmetry": "E", "area_percent_of_strongest": 23, "kinetic_energy_and_motion": "O 90%"}, {"frequency_cm-1": 562, "symmetry": "A", "area_percent_of_strongest": 5, "kinetic_energy_and_motion": "O 97%"}, {"frequency_cm-1": 625, "symmetry": "A", "area_percent_of_strongest": 14, "kinetic_energy_and_motion": "O 94%; stretches V–O and Al–O"}, {"frequency_cm-1": 642, "symmetry": "E", "area_percent_of_strongest": 15, "kinetic_energy_and_motion": "O 62%, V 19%, Al 18%; stretches V–O"}, {"frequency_cm-1": 673, "symmetry": "E", "area_percent_of_strongest": 12, "kinetic_energy_and_motion": "O 89%; stretches Al–O"}, {"frequency_cm-1": 803, "symmetry": "A", "area_percent_of_strongest": 100, "kinetic_energy_and_motion": "O 95%; stretches V–O and Al–O"}], "optical_modes_by_where_symmetry_allows_them": {"Raman and infrared": "9A + 9E"}, "mean_electronic_permittivity": 4.89}, "structure": {"cell": {"a": 4.979, "c": 13.22}, "sites": [["Mg", "3a", 0, 0, 0], ["Mg", "3a", 0, 0, 0.4904], ["Al", "3a", 0, 0, 0.7127], ["V", "3a", 0, 0, 0.2098], ["O", "9b", 0.0509, 0.7027, 0.7738], ["O", "9b", 0.0534, 0.3372, 0.2735]], "relaxed_in": "r²SCAN", "starting_structure": "a calculated one from the Alexandria database"}, "ground_state": {"method": "r²SCAN", "program": "dft", "energy_above_hull_meV_per_atom": 113, "magnetic_order": "none"}, "notes_on_the_results": {"notes": ["The line at 281 cm⁻¹ is 73% as strong as the strongest, so the calculation's error could make them change places.", "In the vibration at 803 cm⁻¹, with the largest move of an atom taken as 0.1 Å, the first-order changes of length include +0.06 to +0.11 Å for V–O (1.78 to 2.03 Å long, and changing most at 1.78), −0.08 to −0.07 Å for Al–O (1.81 to 2.08 Å long, and changing most at 1.81) and −0.04 to +0.02 Å for Mg–O (1.99 to 2.17 Å long, and changing most at 2.07).", "For the three strongest lines, the sites with at least 15% of the kinetic energy are: O2 (61%) and O1 (34%) in the A line at 803 cm⁻¹; V (32%), O2 (25%) and O1 (24%) in the E line at 281 cm⁻¹; O2 (28%), Al (26%) and O1 (24%) in the A line at 267 cm⁻¹. An element's sites are numbered in the structure's order.", "With a least direct gap of only 2.40 eV in r²SCAN, the Raman strengths are rough, and in our test a gap of 1.2 eV gave ZnO the wrong strongest line. They grow fast as a gap narrows, so any error in the gap shows in them, and a laser of 2.33 eV that is near the real gap, or above it, gives other strengths, by resonance.", "Polar modes are given at their transverse frequencies, with only the Raman area that is scattered within about 15 cm⁻¹ of those. Their longitudinal and oblique waves scatter at other frequencies, up to 832 cm⁻¹, and are left out of the lines, the total and the shares."]}, "run_times": {"this_property": ["r²SCAN DFPT Γ-point phonons, permittivity and Born charges with their ground state (10 atoms, 196 k-points, further k-points of its own for the field's response): 24 s on 16 vCPUs (Intel Xeon).", "r²SCAN DFPT Raman tensors and χ⁽²⁾ with their ground state (10 atoms, 5×5×5 k-mesh, further k-points of its own for the field's response): 42 s on 16 vCPUs (Intel Xeon).", "Together these used 18 vCPU-minutes."]}}